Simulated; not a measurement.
{"formula": "SrTc2O8", "space_group": "R-3", "property": "lattice thermal conductivity", "of": {"temperature_K": 300}, "method": {"name": "the phonons' Boltzmann equation with three-phonon, four-phonon and isotope scattering, and wave-like tunnelling between branches, on forces from r²SCAN", "program": "The DFT code, and phono3py 4.13, with our own scripts for the force constants, the four-phonon rates and the isotopes' scattering", "known_error": "In our test of r²SCAN near 300 K on 44 crystals that are bonded in three dimensions, it lay typically 13% above single crystals' measured values and 50% above polycrystals', and one in ten was off by a factor of 2. Our first tests had four-phonon rates from the quartic constants alone. With this record's method, on r²SCAN's or r²SCAN+rVV10's forces from the DFT code, 68 crystals' conductivities near 300 K lay a median of 12% above their measured values, and missed them by a factor of 1.3 on average. Most of those have no molecular ion."}, "notes": ["The crystal is taken as perfectly ordered, and any mixing of its elements on one kind of site, as in a solid solution, would usually lower the conductivity, and greatly if their masses differ widely.", "The conductivity is a mean over directions, for the perfect lattice as it is at 0 K, whether or not that survives to this temperature.", "The force constants were fitted to the forces in 128 randomly displaced supercells, with Born charges found by perturbation theory with r²SCAN.", "The strongest bonds set the cubic forces' share, which says little of a loosely held atom.", "The carriers' medians are weighted by the heat that each mode carries, and that of the free path needn't be the product of the other two. These medians follow whichever modes still carry the heat, so more scattering can raise them.", "Branches are counted from the lowest at each wavevector.", "The phonons' mesh has 735 wavevectors, and a listed mode's share of the heat is that of all its equivalent wavevectors together. The modes nearest Γ also stand for the longer waves that the mesh misses, so their shares, and those of the lowest frequencies, depend on the mesh.", "Tunnelling between branches is in the conductivity, and is left out of the shares of the heat and of the medians.", "An element's sites are numbered in the order in which the structure lists them.", "Tc is taken as one isotope, and the defects that radioactive decay leaves in a real crystal, which lower its conductivity, are left out.", "Wavevectors q are in the reciprocal axes of the conventional cell.", "The remaining notes are on the crystal's structure and ground state.", "The gap in r²SCAN is typically 20 to 30% too narrow, by our tests."], "values": {"conductivity_W_per_m_K": 1.5, "conductivity_by_axis_W_per_m_K": {"a": 1.5, "b": 1.5, "c": 1.4}, "isotopically_pure_conductivity_W_per_m_K": null, "conductivity_in_100_nm_grains_W_per_m_K": 1.3, "conductivity_by_axis_within_one_100_nm_grain_W_per_m_K": {"a": 1.4, "b": 1.4, "c": 1.2}, "frequency_below_which_heat_is_carried_in_100_nm_grains_cm-1": {"50%": 44, "90%": 335}, "percent_of_heat_by_the_lowest_three_branches_in_100_nm_grains": 71, "lattice_thermal_diffusivity_mm2_per_s": 0.78, "isochoric_heat_capacity_MJ_per_m3_K": 1.88, "heat_carriers": {"median_free_path_nm": 8.0, "median_speed_km_per_s": 2.2, "median_lifetime_ps": 3.7, "percent_of_heat_capacity_that_carries_half_the_heat": 2.0}, "frequency_below_which_heat_is_carried_cm-1": {"50%": 42, "90%": 326}, "percent_of_heat_by_frequency_cm-1": {"0 to 50": 62, "50 to 100": 19, "100 to 150": 7, "150 to 200": 2, "200 to 250": 0, "250 to 300": 0, "300 to 350": 4, "350 to 400": 2, "over 400": 5}, "percent_of_heat_by_branch": {"1": 30, "2": 28, "3": 16, "4": 1, "5": 2, "6": 1, "7 to 33": 21}, "modes_that_carry_the_most_heat": [{"branch": 2, "at": "q = (0, 1/7, 1/5)", "equivalent_wavevectors": 6, "frequency_cm-1": 25, "speed_km_per_s": 3.9, "lifetime_ps": 9.7, "percent_of_heat": 3.7}, {"branch": 2, "at": "q = (1/7, 0, 1/5)", "equivalent_wavevectors": 6, "frequency_cm-1": 24, "speed_km_per_s": 3.8, "lifetime_ps": 8.8, "percent_of_heat": 3.1}, {"branch": 3, "at": "q = (1/7, 0, 0)", "equivalent_wavevectors": 6, "frequency_cm-1": 30, "speed_km_per_s": 3.6, "lifetime_ps": 6.1, "percent_of_heat": 2.5}, {"branch": 2, "at": "q = (1/7, 0, 0)", "equivalent_wavevectors": 6, "frequency_cm-1": 19, "speed_km_per_s": 2.5, "lifetime_ps": 11, "percent_of_heat": 2.1}, {"branch": 3, "at": "q = (0, 1/7, 1/5)", "equivalent_wavevectors": 6, "frequency_cm-1": 30, "speed_km_per_s": 3.5, "lifetime_ps": 6.0, "percent_of_heat": 1.8}, {"branch": 3, "at": "q = (1/7, 0, 1/5)", "equivalent_wavevectors": 6, "frequency_cm-1": 32, "speed_km_per_s": 3.5, "lifetime_ps": 6.0, "percent_of_heat": 1.8}, {"branch": 1, "at": "q = (0, 1/7, 1/5)", "equivalent_wavevectors": 6, "frequency_cm-1": 22, "speed_km_per_s": 2.4, "lifetime_ps": 11, "percent_of_heat": 1.6}, {"branch": 1, "at": "q = (1/7, 0, 0)", "equivalent_wavevectors": 6, "frequency_cm-1": 9, "speed_km_per_s": 1.2, "lifetime_ps": 32, "percent_of_heat": 1.5}], "heat_capacity_weighted_anharmonic_linewidth_percent_of_frequency": 3.6, "cubic_forces_at_classical_thermal_displacements_percent_of_harmonic": 14, "four_phonon_percent_of_heat_carrying_phonons_scattering": 14, "tunnelling_percent_of_conductivity": 15}, "structure": {"cell": {"a": 7.022, "c": 12.597}, "sites": [["Sr", "3a", 0, 0, 0], ["Tc", "6c", 0, 0, 0.337], ["O", "6c", 0, 0, 0.201], ["O", "18f", 0.0605, 0.2534, 0.6164]], "relaxed_in": "r²SCAN", "starting_structure": "a calculated one from the Alexandria database"}, "ground_state": {"method": "r²SCAN", "program": "dft", "energy_above_hull_meV_per_atom": 0, "magnetic_order": "none"}, "notes_on_the_results": {"notes": ["The isotopes' scattering is by Tamura's formula, with each atom's density of modes from our own sum over 30,303 wavevectors, in place of phono3py's widths.", "The four-phonon rates are our own sum of the golden rule. Beside the quartic constants, their amplitude has the cubic ones in second order, which cancel much of the quartic term where stiff bonds swing.", "Resonances, which the three-phonon rates already count, are subtracted from the four-phonon ones, and a rate that then falls below zero is set to zero.", "The isotopically pure conductivity isn't given, since it's sensitive to the four-phonon rates. A mode whose rate is set to zero may be left with hardly any scattering but the isotopes'.", "The value along c is rough, since in the relaxation-time approximation it changes by 20% between a coarser mesh of phonons and this one.", "The conductivity would be 17% higher without four-phonon scattering, and 1% lower in the relaxation-time approximation.", "Our own correction for the longest sound waves, which phono3py's mesh samples poorly, gives 8% of the conductivity.", "The grains' walls are taken to scatter every phonon. The conductivity in grains includes 0.22 W/(m K) of tunnelling, which was calculated again with the walls' scattering added to the modes' widths. The values by axis within one grain include tunnelling.", "Tunnelling isn't calculated again for the mean value without four-phonon scattering, but is held at 0.22 W/(m K).", "By the fitted force constants, the lowest optical mode at Γ is 74 cm⁻¹, moving the atoms mostly perpendicular to c, with 58% of its kinetic energy on O (35% on O1 and 23% on O2) and 42% on Tc; and the lowest mode of the waves that double the cell, at q = (0, 0, 3/2), is 28 cm⁻¹, moving the atoms mostly perpendicular to c, with 41% of its kinetic energy on Tc, 32% on O (30% on O2) and 27% on Sr. Under 40 cm⁻¹ the fit can be off by tens of cm⁻¹, and can hide a weak instability. A mode can be low because its atoms are heavy, so these shares needn't show which atom is held most loosely.", "A separate calculation of its harmonic spectrum, by frozen waves, found no imaginary mode at its own wavevectors.", "The remaining notes are on the crystal's structure and ground state.", "The crystal's relaxation began in space group P-1 with 11 atoms in the primitive cell, and ended within 0.03 Å of the higher symmetry of space group R-3."]}, "run_times": {"this_property": ["Drawing of randomly displaced supercells: 1 s on 4 vCPUs (Intel Xeon).", "r²SCAN single point, 68 runs: from 7 s (33 atoms, 6 k-points) to 17 s (55 atoms, 4 k-points) on 4 vCPUs (AMD EPYC), summing to 11 min.", "r²SCAN single point, 64 runs: from 4 s (55 atoms, 6 k-points) to 10 s (55 atoms, 12 k-points) on 16 vCPUs (AMD EPYC), summing to 6.2 min.", "r²SCAN DFPT permittivity and Born charges with their ground state (11 atoms, 60 k-points, further k-points of its own for the field's response): 9 s on 16 vCPUs (AMD EPYC).", "phono3py and our own script, phonon Boltzmann transport with three-phonon scattering and randomly sampled four-phonon processes, after a fit of force constants to given forces (11 atoms, 735 three-phonon q-points): 10 min on 16 vCPUs (AMD EPYC).", "Together these used 5.2 vCPU-hours."]}}